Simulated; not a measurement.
{"formula": "NaLi2MnO4", "space_group": "Pmn2_1", "property": "magnetic ground state among collinear orders", "method": {"name": "r²SCAN+U (U = 1.7 eV on Mn)", "program": "dft", "known_error": "On oxides and halides with a U in our tests, it told rightly whether a magnet has a net moment or is an antiferromagnet in 158 of 184, missed measured ordered moments by 0.3 μB on average, and gave an order to 10 of 11 that really have none. Its competing phases and elements may have used any of our builds. Put on one zero, their energies agreed within 0.13 meV per atom in nine of ten, but about one magnetic run in fifty ended in another state."}, "notes": ["The moments are spins alone, and a site's is that within a sphere whose radius is about 0.4 of its atom's shortest bond.", "In our tests on oxides, the gap in r²SCAN with a U missed measured ones by 0.5 eV on average, and was about as often too wide as too narrow."], "caution": "Some of these results are doubtful; see the notes after them.", "values": {"magnetic_order": "ferromagnetic", "kind_of_order_is_decided_in_this_method": true, "net_moment_μB_per_formula_unit": 2.0, "magnetisation_T": 0.26, "site_moments_μB": {"Mn": 1.58}, "list_of_orders": [{"order": "parallel spins", "energy_meV_per_magnetic_atom": 0}, {"order": "spins opposed in 1/4 of the Mn–Mn pairs at 4.73 Å, half at 5.00 Å and none at 7.01 Å", "energy_meV_per_magnetic_atom": 1.1}, {"order": "spins opposed in all of the Mn–Mn pairs at 4.73 Å, none at 5.00 Å and none at 7.01 Å", "energy_meV_per_magnetic_atom": 1.4}, {"order": "spins opposed in half of the Mn–Mn pairs at 4.73 Å, all at 5.00 Å and none at 7.01 Å", "energy_meV_per_magnetic_atom": 1.5}]}, "structure": {"cell": {"a": 7.007, "b": 5.168, "c": 4.995}, "sites": [["Na", "2a", 0, 0.2095, 0], ["Li", "4b", 0.2486, 0.3186, 0.4842], ["Mn", "2a", 0, 0.8097, 0.4729], ["O", "2a", 0, 0.1339, 0.5327], ["O", "2a", 0, 0.7673, 0.136], ["O", "4b", 0.1981, 0.6716, 0.601]], "relaxed_in": "r²SCAN+U (U = 1.7 eV on Mn)", "starting_structure": "a calculated one from the Open Quantum Materials Database"}, "ground_state": {"method": "r²SCAN+U", "program": "dft", "energy_above_hull_meV_per_atom": 46}, "notes_on_the_results": {"notes": ["By their coarse meshes of k-points, the list's energies can be several meV off.", "This is the lowest state found from 12 collinear starts. The list's distances and energies, per Mn, are from rougher runs with fewer k-points, on the structure relaxed from parallel spins. With the full k-points, and relaxed only where that promised a gain, the best other state of short period (spins opposed in all of the pairs at 4.73 Å, none at 5.00 Å and none at 7.01 Å) lies 1.4 meV per Mn higher. An order that turns over less often, as with two layers up and two down, or unevenly, as with one spin in four, lies closer to parallel spins, at +1.1 meV per Mn with the full k-points, but isn't counted as the best other state. The list leaves out further states, from +1.5 up.", "The electrons with a U may settle in several states, and this is the lowest that a search found in this cell."]}}